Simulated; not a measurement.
{"formula": "Co3Sb4O6F6", "space_group": "R3", "property": "surface energy and band edges", "of": {"face": "(0 2 -2 1)", "terminations": ["half a plane of O2F2, with Sb at 0.64 Å beneath it as cut", "half a plane of O2F2, with 2 Sb at 0.72 Å beneath it as cut"]}, "method": {"name": "r²SCAN+U (U = 2.3 eV on Co) on a slab, with HSE06 for the band edges that are marked so", "program": "dft", "known_error": "Magnets with a gap are untested, and on ten faces of other crystals ionisation energies were on average 0.8 eV too low in r²SCAN and 0.4 eV off in HSE06, and up to 1.7 and 1.1 too low. No slab in those tests had a U."}, "notes": ["The slab was started in the crystal's magnetic order, and no other was tried at the face.", "The moments are sizes, for each element's outermost atoms, however deep those lie. Each is within a sphere whose radius is about 0.4 of its atom's shortest bond, so a change in that bond at the face changes the value by that alone.", "The cut leaves half of one plane on each side, and a face that ends in a whole plane can have very different values.", "The cut breaks 3.0 Co–F (2.05 to 2.09 Å) and 3.0 Co–O (2.05 to 2.06 Å) bonds per nm², for the two new faces together.", "The slab's two sides differ, so its energy and stress are their means, and any pair of numbers is in the order of the terminations.", "The slab is bare and stoichiometric. A learned potential (PET-OMat) chose its cut and starting positions, from which r²SCAN+U relaxed it, with its middle held. A reconstruction may have been missed.", "The values leave out spin–orbit coupling.", "The remaining notes are on the crystal's structure and ground state.", "In our tests on oxides, the gap in r²SCAN with a U missed measured ones by 0.5 eV on average, and was about as often too wide as too narrow.", "r²SCAN+U can choose the wrong magnetic order, or give one to a crystal that really has none.", "With a U, an order of the d orbitals can distort a crystal far more than it really does."], "caution": "Some of these results are doubtful; see the notes after them.", "structure": {"cell": {"a": 11.527, "c": 7.123}, "sites": [["Co", "9b", 0.0004, 0.5031, 0], ["Sb", "3a", 0, 0, 0.3226], ["Sb", "9b", 0.0954, 0.2143, 0.8965], ["O", "9b", 0.0667, 0.1656, 0.1686], ["O", "9b", 0.1666, 0.0928, 0.8364], ["F", "9b", 0.0161, 0.2552, 0.533], ["F", "9b", 0.0934, 0.6853, 0.1306]], "relaxed_in": "r²SCAN+U (U = 2.3 eV on Co)", "starting_structure": "a measured one from the Crystallography Open Database", "slab": {"atoms": 114, "thickness_A": 24.5, "surface_cell": {"a": 8.18, "b": 8.18, "gamma": 90.3}}}, "values": {"mean_surface_energy_J_per_m2": 0.42, "ionisation_energy_eV": [6.26, 6.32], "electron_affinity_eV": [3.31, 3.38], "ionisation_energy_hse06_eV": [6.71, 6.77], "electron_affinity_hse06_eV": [3.04, 3.1], "mean_tensile_surface_stress_averaged_over_directions_N_per_m": 0.8, "outer_atoms_move_out_from_slab_middle_A": [{"O": 0.01, "F": -0.14}, {"F": -0.13, "O": 0.02}], "moment_within_spheres_of_topmost_atoms_μB": [{"Co": 2.59}, {"Co": 2.6}], "their_moment_within_spheres_in_the_crystal_μB": [{"Co": 2.63}, {"Co": 2.63}]}, "ground_state": {"method": "r²SCAN+U", "program": "dft", "energy_above_hull_meV_per_atom": 0, "magnetic_order": "antiferromagnetic"}, "notes_on_the_results": {"notes": ["Relaxing forms new Sb–F bonds of 2.15 Å.", "In HSE06 the crystal and the slab may have their open shells in different states, so its band edges are less sure.", "In the slab's middle, the orbitals that have a U started from the crystal's own filling. Near its faces they went on from a thinner slab's, which had started from that too. The free atoms were slightly shaken. Some or all of the outer Co ions ended in another filling than the crystal's. The outer ions' other fillings weren't searched, and one may lie lower.", "The remaining notes are on the crystal's structure and ground state.", "The crystal's relaxation began in space group I-43m with 19 atoms in the primitive cell, and didn't keep that symmetry."]}, "run_times": {"this_property": ["The learned potential PET-OMat, first guess at the structure, which DFT may not use (38 atoms): 12 s on 4 vCPUs (AMD EPYC).", "The learned potential PET-OMat, screening and relaxations of candidate slabs, 4 runs: from 3.0 min (at most 96 atoms, 1 face) to 13 min (at most 200 atoms, 10 faces) on 16 vCPUs (AMD EPYC), summing to 23 min.", "r²SCAN+U single point, 12 runs (spin-polarised): from 40 s (38 atoms, 3×3×3 k-mesh) to 22 min (114 atoms, 9 k-points, cell with vacuum) on 16 vCPUs, summing to 48 min.", "r²SCAN+U single point (114 atoms, 6 k-points, spin-polarised, cell with vacuum): 8.5 min on 32 vCPUs (AMD EPYC).", "r²SCAN+U relaxation in a fixed cell, 8 runs (spin-polarised): from 2.1 min (38 atoms, 30 k-points, 6 steps) to 11 min (76 atoms, 4 k-points, cell with vacuum, 11 steps) on 16 vCPUs, summing to 46 min.", "r²SCAN+U single point with band energies, 3 runs (spin-polarised): from 30 s (38 atoms, 3×3×3 k-mesh, bands at 1 k-point) to 9.3 min (114 atoms, 6 k-points, bands at 17 k-points, cell with vacuum) on 16 vCPUs (AMD EPYC), summing to 19 min.", "HSE06 single point (38 atoms, 3×3×3 k-mesh, spin-polarised): 3.4 min on 16 vCPUs (AMD EPYC).", "HSE06 single point, 2 runs (76 atoms, 4 k-points, spin-polarised, cell with vacuum): 3.7 to 6.6 h each on 32 vCPUs (AMD EPYC).", "Together these used 372 vCPU-hours.", "These runs were for 3 cuts of its faces together."]}}